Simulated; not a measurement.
{"material": "amorphous Al₇₅Zr₂₅ oxide", "family": "silicate glasses and oxynitrides", "design": {"base": "Al", "second": "Zr", "second_percent": 25, "third": null, "third_percent": 0, "fourth": null, "fourth_percent": 0, "nitrogen": 0}, "nominal_atomic_percent": {"Al": 28.57, "O": 61.9, "Zr": 9.52}, "method": "One cell of this glass, which learned potentials quenched from the melt and DFT then relaxed. One cell's values scatter about the glass's. Springs kept the hot anions from pairing. So fast a quench leaves more disorder than a real glass has, and the composition may really crystallise or unmix. VASP then calculated the cells in r²SCAN+rVV10 at one k-point, without spin. A cell counts as relaxed if no force is over 0.15 eV/Å. A learned potential proposes how the ions follow a strain or a field, and directions in which it slides are pinned. That can leave one cell's modulus a fifth too high. The moduli are Voigt's averages, an upper bound. Neighbours are counted within 1.32 times the cation's usual distance to its three nearest anions, and their means are over the cations. The mean bond length averages each kind of bond's median. The formation energy is from the elements' crystals and molecules, whose runs had their own cutoff and k-meshes, with no correction. The electrons' responses are plain r²SCAN's. The spectrum is of independent electrons on a finer mesh, with the empty bands raised by HSE06's shift. Tauc's line is fitted where α is 30,000 to 200,000 per cm, and no gap is given where it ends well below the cells' lowest transitions. The index is at 633 nm, from ε∞ in a finite field, with that spectrum's dispersion.", "check_against_measurements": {"summary": "Against measurements on dense films and bulk glasses of oxides and oxynitrides, this method's mean error, and its root-mean-square error in a change, were: density 1% low and 5% (45 cases); Young's modulus 18% low and 21% (29 cases); index 1% high and 3% (34 cases); dielectric constant κ 3% low and 37% (76 cases); Tauc gap 13% low and 23% (31 cases, and 1 with no value). Over amorphous materials of all sorts, they were 1% high and 2% for 50 bond lengths, and 1% high and 13% for 53 coordination numbers. No formation energy or thermal conductivity was compared.", "properties": {"density": {"bar": "met", "least_change_taken_as_resolved": "12%"}, "Young's modulus": {"bar": "missed, with an error in a change of 21% (23% among films), against a bar of 11% and 64% for predicting no change", "least_change_taken_as_resolved": "26%"}, "refractive index": {"bar": "missed, with an error in a change of 4.1% among films, against a bar of 3.5% and 19% for predicting no change", "least_change_taken_as_resolved": "7%"}, "dielectric constant κ": {"bar": "missed, with an error in a change of 37% (45% among films), against a bar of 15% and 90% for predicting no change", "least_change_taken_as_resolved": "57%"}, "Tauc gap": {"bar": "missed, with an error in a change of 23%, against a bar of 9% and 39% for predicting no change", "least_change_taken_as_resolved": "26%"}, "mean bond length": {"bar": "missed, with an error in a change of 2.7% among films, against a bar of 2% and 22% for predicting no change", "least_change_taken_as_resolved": "4%"}, "mean coordination number": {"bar": "missed, with an error in a change of 13% (15% among films), against a bar of 10% and 69% for predicting no change", "least_change_taken_as_resolved": "17%"}}}, "atoms_in_the_cell": {"Al": 28, "O": 62, "Zr": 10}, "density_g_per_cm3": 3.931, "youngs_modulus_gpa": 139.477, "mean_coordination": 5.105, "mean_bond_length_angstrom": 1.909, "formation_energy_ev_per_atom": -3.357, "bulk_modulus_gpa": 129.343, "shear_modulus_gpa": 52.821, "failures": [], "structure_from_the_learned_potential": {"cubic_cell_side_angstrom": 10.41, "positions_angstrom": {"Al": [[1.634, 9.711, 7.753], [7.933, 3.05, 7.231], [5.661, 3.651, 9.311], [9.76, 5.384, 5.426], [0.095, 2.736, 0.658], [6.707, 6.291, 1.267], [7.246, 1.908, 4.502], [2.722, 9.053, 3.098], [5.47, 0.425, 9.464], [2.55, 3.625, 2.38], [6.94, 6.272, 4.346], [5.686, 9.061, 3.916], [3.547, 9.231, 0.193], [1.576, 6.814, 1.279], [3.333, 0.052, 5.317], [9.126, 5.184, 2.253], [5.57, 3.603, 2.09], [2.02, 6.86, 8.679], [5.871, 0.112, 6.224], [10.232, 2.974, 3.6], [0.104, 4.498, 8.093], [8.18, 3.775, 0.004], [4.978, 2.808, 6.778], [1.471, 7.59, 5.572], [5.645, 7.589, 8.936], [4.063, 5.784, 0.441], [4.737, 1.016, 2.312], [2.011, 4.009, 5.566]], "O": [[1.947, 7.359, 2.948], [9.216, 9.735, 2.854], [5.651, 6.394, 10.232], [4.013, 2.736, 2.025], [3.777, 6.832, 8.335], [7.567, 7.957, 9.037], [7.156, 0.437, 10.168], [9.065, 3.503, 1.633], [0.942, 5.284, 6.206], [9.387, 9.214, 10.323], [1.64, 2.063, 10.236], [2.987, 6.595, 5.43], [6.175, 2.341, 3.164], [4.97, 9.08, 9.485], [7.085, 8.016, 4.298], [7.403, 3.378, 8.85], [2.137, 9.573, 1.452], [10.074, 7.335, 5.226], [2.182, 9.077, 4.802], [10.232, 6.359, 1.537], [9.739, 1.144, 0.688], [6.414, 3.483, 0.572], [1.505, 7.993, 7.337], [8.448, 9.014, 6.843], [3.441, 3.811, 6.61], [3.269, 7.396, 0.548], [6.676, 2.746, 6.015], [3.593, 0.284, 3.494], [8.71, 1.469, 7.397], [7.129, 0.179, 4.977], [4.386, 8.134, 3.105], [4.056, 4.289, 9.899], [1.708, 5.09, 8.819], [5.532, 4.377, 7.632], [5.316, 5.791, 4.746], [6.371, 0.127, 7.863], [9.899, 4.72, 3.804], [1.125, 2.961, 7.619], [2.435, 9.769, 9.303], [0.957, 7.42, 10.032], [2.562, 5.226, 1.513], [4.583, 1.319, 5.917], [0.993, 2.869, 2.241], [9.334, 3.976, 6.746], [8.964, 2.12, 4.415], [9.523, 6.185, 8.345], [5.101, 5.387, 2.007], [0.134, 0.03, 8.378], [2.189, 0.533, 6.659], [7.486, 5.631, 2.82], [7.548, 7.872, 1.282], [10.337, 10.266, 5.49], [1.021, 2.683, 4.933], [9.883, 3.731, 9.685], [8.093, 5.523, 0.395], [4.43, 0.444, 0.615], [8.007, 5.796, 5.632], [6.136, 10.161, 2.542], [6.066, 7.078, 7.251], [4.83, 9.313, 5.495], [2.779, 4.353, 3.971], [4.749, 2.125, 8.646]], "Zr": [[4.501, 5.861, 6.697], [8.369, 10.199, 8.554], [9.272, 7.142, 10.227], [8.962, 9.185, 4.718], [0.771, 10.338, 0.087], [2.656, 3.133, 8.898], [3.614, 6.233, 3.495], [8.11, 7.132, 7.209], [7.866, 9.83, 1.435], [0.129, 1.559, 6.411]]}}, "structure_relaxed_by_dft": {"cubic_cell_side_angstrom": 10.396, "positions_angstrom": {"Al": [[1.631, 9.698, 7.738], [7.929, 3.051, 7.218], [5.657, 3.645, 9.304], [9.746, 5.375, 5.426], [0.093, 2.735, 0.653], [6.693, 6.29, 1.263], [7.238, 1.902, 4.495], [2.714, 9.045, 3.095], [5.46, 0.418, 9.458], [2.548, 3.618, 2.358], [6.929, 6.259, 4.35], [5.681, 9.052, 3.909], [3.542, 9.21, 0.194], [1.569, 6.802, 1.276], [3.326, 0.052, 5.312], [9.109, 5.184, 2.253], [5.564, 3.601, 2.093], [2.014, 6.85, 8.66], [5.863, 0.103, 6.222], [10.212, 2.971, 3.585], [0.117, 4.491, 8.076], [8.171, 3.771, 0.004], [4.974, 2.804, 6.761], [1.464, 7.577, 5.562], [5.625, 7.571, 8.914], [4.054, 5.773, 0.433], [4.722, 1.018, 2.308], [2.017, 4.009, 5.534]], "O": [[1.943, 7.35, 2.946], [9.208, 9.727, 2.854], [5.646, 6.371, 10.208], [4.01, 2.731, 2.012], [3.774, 6.833, 8.325], [7.555, 7.938, 9.022], [7.144, 0.452, 10.154], [9.059, 3.504, 1.636], [0.947, 5.269, 6.198], [9.373, 9.203, 10.313], [1.635, 2.051, 10.22], [2.973, 6.58, 5.419], [6.163, 2.351, 3.172], [4.963, 9.061, 9.476], [7.074, 8.003, 4.3], [7.398, 3.387, 8.835], [2.128, 9.559, 1.452], [10.059, 7.321, 5.222], [2.182, 9.061, 4.803], [10.211, 6.366, 1.549], [9.702, 1.152, 0.672], [6.411, 3.482, 0.577], [1.499, 7.98, 7.326], [8.434, 9.005, 6.834], [3.432, 3.793, 6.586], [3.265, 7.383, 0.549], [6.671, 2.743, 6.008], [3.578, 0.291, 3.492], [8.7, 1.471, 7.39], [7.124, 0.177, 4.979], [4.38, 8.134, 3.092], [4.052, 4.274, 9.889], [1.723, 5.076, 8.791], [5.514, 4.369, 7.627], [5.302, 5.784, 4.742], [6.359, 0.117, 7.86], [9.889, 4.717, 3.799], [1.114, 2.941, 7.627], [2.431, 9.743, 9.287], [0.956, 7.39, 10.017], [2.547, 5.214, 1.492], [4.58, 1.311, 5.914], [0.994, 2.861, 2.233], [9.328, 3.97, 6.734], [8.953, 2.111, 4.406], [9.52, 6.172, 8.329], [5.087, 5.382, 2.005], [0.134, 0.026, 8.367], [2.195, 0.542, 6.655], [7.47, 5.624, 2.819], [7.517, 7.874, 1.282], [10.33, 10.24, 5.497], [1.019, 2.684, 4.92], [9.872, 3.738, 9.673], [8.082, 5.518, 0.4], [4.425, 0.436, 0.618], [7.993, 5.779, 5.631], [6.127, 10.167, 2.553], [6.05, 7.066, 7.235], [4.824, 9.294, 5.486], [2.786, 4.346, 3.949], [4.745, 2.114, 8.636]], "Zr": [[4.484, 5.851, 6.689], [8.358, 10.185, 8.544], [9.261, 7.131, 10.209], [8.951, 9.172, 4.712], [0.772, 10.344, 0.082], [2.67, 3.111, 8.875], [3.611, 6.232, 3.488], [8.091, 7.122, 7.203], [7.852, 9.83, 1.433], [0.132, 1.56, 6.401]]}}, "run_times": ["melt and quench on the learned potential PET-MAD-S 1.6 (with VASP's single points, to correct its pressure), 5 runs (97 to 100 atoms): 5,028 to 6,593 s each on 4 vCPUs (AMD EPYC, Intel Xeon).", "r²SCAN+rVV10 relaxation in VASP, 6 runs (97 to 100 atoms): 189 to 270 s each on 16 vCPUs (AMD EPYC, Intel Xeon).", "r²SCAN response to a field in VASP, 4 runs (97 to 100 atoms): 802 to 1,256 s each on 16 vCPUs (AMD EPYC, Intel Xeon).", "r²SCAN+rVV10 force constants in VASP, 4 runs (97 to 100 atoms): 506 to 640 s each on 16 vCPUs (AMD EPYC).", "r²SCAN+rVV10 elastic constants in VASP, 6 runs (97 to 100 atoms): 415 to 946 s each on 16 vCPUs (AMD EPYC).", "HSE06 levels in VASP, 4 runs (97 to 100 atoms): 109 to 171 s each on 16 vCPUs (AMD EPYC, Intel Xeon).", "r²SCAN optical spectrum in VASP, 4 runs (97 to 100 atoms): 413 to 629 s each on 16 vCPUs (AMD EPYC, Intel Xeon).", "melt and quench on the learned potential PET-MAD-S 1.6 (100 atoms): 10,205 s on 4 vCPUs (AMD EPYC)."]}